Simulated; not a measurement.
{"formula": "BS", "space_group": "R-3m", "property": "thermal expansion", "method": {"name": "the quasi-harmonic approximation to first order (Grüneisen's relation), by finite displacements in r²SCAN+rVV10", "program": "The DFT code for the forces and stresses, with our own scripts for the phonons and their sums", "known_error": "In our test of r²SCAN+rVV10 on four simple layered crystals, none of them a halide, a metal or a magnet, the mean coefficient was up to 15% from the measured one, and an axis's up to a third."}, "notes": ["The phonons are frozen waves at the 10 distinct wavevectors of a superlattice 15.3 Å across, in supercells of up to 40 atoms, with the crystal pulled and pushed by up to 0.8%. The modes that bend and part the layers lie in a small part of the zone, so our own scripts interpolate the force constants to a dense mesh, leaving out the long-range field of any polar mode.", "The modes and the stiffness are kept as at 0 K, so above 300 K a real crystal's coefficient usually rises further than these do.", "The full quasi-harmonic approximation, which lets the crystal soften as it swells and here, as a simplification, takes each frequency as a straight line in the strain, tends to overshoot in insulators.", "The listed modes are at the volume of 0 K, and their Grüneisen parameters are for pressure from all sides. A single mode's is less sure than a group's, above all at a low frequency.", "Left out are defects, melting and other changes of phase, and any anharmonicity beyond the modes' shift with strain.", "A mean coefficient is over the directions, and at one temperature unless a range is named. The bulk moduli are Reuss's bound. Those at 0 and 300 K are the static lattice's at those temperatures' volumes, so they have only the softening that comes from swelling. The modes are grouped by frequency, and their Grüneisen parameters are weighted by heat capacity. Those, the thermal pressures and any compliances are at the volume of 0 K with zero-point motion, and the mean coefficient is the thermal pressure over three times the modulus there.", "Wavevectors q are in the reciprocal axes of the conventional cell.", "The remaining notes are on the crystal's structure and ground state.", "The gap in r²SCAN+rVV10 is typically 20 to 30% too narrow, by our tests."], "structure": {"cell": {"a": 3.05, "c": 20.446}, "sites": [["B", "6c", 0, 0, 0.0415], ["S", "6c", 0, 0, 0.251]], "relaxed_in": "r²SCAN+rVV10", "starting_structure": "a calculated one from the Open Quantum Materials Database"}, "values": {"mean_linear_expansion_at_300_K_1e-6_per_K": 6.1, "expansion_by_axis_at_300_K_1e-6_per_K": {"a": 4.7, "b": 4.7, "c": 8.8}, "thermal_pressure_by_axis_at_300_K_MPa_per_K": {"a": 1.7, "b": 1.7, "c": 0.38}, "compliances_at_0_K_per_TPa": {"S11 + S12": 2.9, "S13": -0.57, "S33": 28.5}, "mean_linear_expansion_by_temperature_1e-6_per_K": {"100 K": 2.6, "200 K": 4.6, "300 K": 6.1, "400 K": 6.9, "500 K": 7.4, "700 K": 8.0, "1000 K": 8.3, "1300 K": 8.4}, "mean_linear_expansion_from_300_to_1000_K_1e-6_per_K": 7.7, "fully_quasi_harmonic_expansion_at_300_K_1e-6_per_K": 6.3, "mean_gruneisen_parameter_at_300_K": 0.3, "mean_frequency_by_half_of_the_modes_cm-1": {"lower": 289, "upper": 710}, "gruneisen_parameter_by_half_of_the_modes": {"lower": 0.3, "upper": 0.3}, "part_of_mean_expansion_by_half_of_the_modes_1e-6_per_K": {"lower": 4.3, "upper": 1.7}, "thermal_pressure_at_300_K_MPa_per_K": 0.57, "zero_point_swelling_percent_of_volume": 0.77, "volume_at_300_K_Å3_per_atom": 13.88, "density_at_300_K_g_per_cm3": 2.57, "static_bulk_modulus_GPa": 33, "bulk_modulus_at_0_K_GPa": 31, "bulk_modulus_at_300_K_GPa": 30, "heat_capacity_at_constant_pressure_at_300_K_J_per_K_mol_atoms": 15.9, "specific_heat_at_300_K_J_per_g_K": 0.741, "calculated_wavevectors": [{"at": "Γ", "modes_as_cm-1_and_gruneisen_parameter": [[211, 0.21], [211, 0.21], [321, 0.51], [646, 0.3], [646, 0.3], [679, 0.25], [679, 0.25], [702, 0.11], [1044, 0.16]]}, {"at": "q = (0, 0, 3/2)", "modes_as_cm-1_and_gruneisen_parameter": [[34, 7.9], [34, 7.9], [59, 9.5], [209, 0.06], [209, 0.06], [314, 0.14], [646, 0.3], [646, 0.3], [679, 0.25], [679, 0.25], [704, 0.12], [1044, 0.15]]}, {"at": "q = (0, 1/5, 1)", "modes_as_cm-1_and_gruneisen_parameter": [[116, 1.4], [162, 0.4], [242, 0.23], [260, 0.12], [307, 0.34], [335, 0.18], [615, 0.33], [623, 0.17], [653, 0.27], [690, 0.22], [715, 0.19], [1021, 0.15]]}, {"at": "q = (1/5, 0, 1/2)", "modes_as_cm-1_and_gruneisen_parameter": [[114, 1.0], [160, 0.2], [243, 0.3], [261, 0.17], [307, 0.33], [337, 0.23], [615, 0.33], [623, 0.18], [653, 0.27], [689, 0.2], [721, 0.21], [1022, 0.15]]}, {"at": "q = (0, 2/5, 1/2)", "modes_as_cm-1_and_gruneisen_parameter": [[207, 0.4], [231, 0.05], [289, 0.23], [306, 0.1], [382, 0.03], [422, 0.24], [585, 0.28], [592, 0.37], [639, 0.3], [707, 0.22], [753, 0.16], [1004, 0.15]]}, {"at": "q = (2/5, 0, 1)", "modes_as_cm-1_and_gruneisen_parameter": [[205, 0.22], [231, 0.03], [287, 0.1], [306, 0.1], [385, 0.17], [421, 0.23], [585, 0.28], [592, 0.37], [639, 0.3], [706, 0.21], [759, 0.2], [1004, 0.15]]}, {"at": "q = (1/5, 1/5, 0)", "modes_as_cm-1_and_gruneisen_parameter": [[200, 0.43], [252, 0.43], [293, 0.12], [330, 0.2], [366, 0.07], [385, 0.21], [579, 0.28], [619, 0.26], [645, 0.31], [664, 0.25], [716, 0.19], [1000, 0.15]]}, {"at": "q = (1/5, 1/5, 3/2)", "modes_as_cm-1_and_gruneisen_parameter": [[196, 0.16], [246, 0.02], [296, 0.24], [331, 0.24], [369, 0.2], [385, 0.2], [578, 0.28], [619, 0.27], [645, 0.3], [661, 0.23], [721, 0.22], [1002, 0.16]]}, {"at": "q = (2/5, 1/5, 1/2)", "modes_as_cm-1_and_gruneisen_parameter": [[232, 0.32], [293, 0.2], [309, 0.0], [342, 0.15], [401, 0.15], [423, 0.18], [581, 0.28], [603, 0.35], [648, 0.27], [656, 0.28], [714, 0.22], [990, 0.15]]}, {"at": "q = (1/5, 2/5, 1)", "modes_as_cm-1_and_gruneisen_parameter": [[229, 0.12], [291, 0.11], [310, 0.09], [345, 0.27], [400, 0.07], [424, 0.21], [580, 0.26], [603, 0.36], [649, 0.28], [655, 0.26], [713, 0.2], [991, 0.16]]}]}, "measured": ["Measured: bulk modulus 42.2 GPa (rhombohedral r-BS, powder, 300 K, synchrotron X-ray diffraction in diamond anvil cell)."], "ground_state": {"method": "r²SCAN+rVV10", "program": "dft", "energy_above_hull_meV_per_atom": 0, "magnetic_order": "none"}, "notes_on_the_results": {"notes": ["As a check, a set that samples the zone more coarsely (the 8 distinct wavevectors of a superlattice 12.2 Å across, in supercells of up to 16 atoms) gives a mean coefficient of 6.1 × 10⁻⁶/K and a mean Grüneisen parameter of 0.30, both at 300 K. Along an axis the two sets' coefficients differ by up to 0.1 × 10⁻⁶/K.", "In the coarser set of wavevectors, the Grüneisen parameters of the groups of modes differ by up to 0.01, and their mean frequencies by up to 1%.", "Modes with a negative Grüneisen parameter cancel under 1% of what the rest adds to the mean coefficient. In the coarser set that share is 0%.", "In DFT the crystal has no imaginary mode at the wavevectors that were calculated for these numbers, at the volume that it has at rest. It is stable throughout the zone in the learned potentials PET-OMAD, PET-MAD and PET-OMat, on structures that the potentials relaxed and DFT didn't.", "A separate calculation of its harmonic spectrum, by frozen waves, found no imaginary mode at its own wavevectors."]}, "run_times": {"this_property": ["The learned potential PET-OMAD, relaxation, and quasi-harmonic phonons in supercells (4-atom unit cell): 45 s on 4 vCPUs (AMD EPYC).", "The learned potential PET-MAD, relaxation, and quasi-harmonic phonons in supercells (4-atom unit cell): 50 s on 4 vCPUs (AMD EPYC).", "The learned potential PET-OMat, relaxation, and quasi-harmonic phonons in supercells (4-atom unit cell): 43 s on 4 vCPUs (AMD EPYC).", "r²SCAN+rVV10 single point, 70 runs: from 3 s (4 atoms, 400 k-points) to 25 s (8 atoms, 200 k-points) on 4 vCPUs (Intel Xeon), summing to 14 min.", "r²SCAN+rVV10 single point, 168 runs: from 4 s (16 atoms, 112 k-points) to 37 s (40 atoms, 48 k-points) on 16 vCPUs, summing to 40 min.", "Together these used 12 vCPU-hours."]}}